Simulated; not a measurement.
{"formula": "Ba6CmO8", "space_group": "Fm-3m", "property": "effective masses", "method": {"name": "r²SCAN without spin–orbit coupling or phonons, as the bare bands' conductivity masses, averaged over each edge's carriers at 300 K", "program": "The DFT code and BoltzTraP2 26.3.1"}, "notes": ["The distance to the next band is the least at one k-point, among the states within 0.1 eV of the edge.", "The masses are averaged over magnetic domains.", "A density-of-states mass is that of one band with both spins which would hold as many carriers.", "The moments are held in their order, which a real crystal may have lost at 300 K. Another order, even of nearly the same energy, can halve or double a heavy mass.", "In reality an actinide's 5f bands are much changed by spin–orbit coupling and by correlation, which are left out, so the figures for any edge that is made of them are only a rough guide.", "Coordinates of k are in the reciprocal axes of the conventional cell.", "The remaining notes are on the crystal's structure and ground state.", "Nearly all the compounds of Cm from which the hull is built are copies of like elements' compounds, so a missing competing phase is likelier than usual.", "A partly filled 5f shell has several states in r²SCAN, and a calculation can end in one that is up to 0.1 eV per atom above the lowest, with another gap and another ranking of the magnetic orders.", "The ground state's moments on curium are the spins alone, without the orbital moments that spin–orbit coupling brings. The real moments on curium, and their order, may be quite different, or they may vanish.", "r²SCAN puts the filled 5f levels of curium too high and the empty ones too low, so the real gap may be much wider than r²SCAN's, as it was by 1.5 to 2 eV in our tests of three dioxides.", "r²SCAN can choose the wrong magnetic order, or give one to a crystal that really has none."], "caution": "Some of these results are doubtful; see the notes after them.", "structure": {"cell": {"a": 10.901}, "sites": [["Ba", "24d", 0, 0.25, 0.25], ["Cm", "4a", 0, 0, 0], ["O", "8c", 0.25, 0.25, 0.25], ["O", "24e", 0.2087, 0, 0]], "relaxed_in": "r²SCAN", "starting_structure": "a guess, made by putting other elements into another crystal's structure, with its cell estimated from like compounds, by learned potentials and a fit to DFT's volumes"}, "values": {"electron_mass_mₑ": 3.8, "electron_density_of_states_mass_mₑ": 2.2, "effective_density_of_conduction_states_at_300_K_per_cm3": 8.4e+19, "conduction_bottom_at": "X", "distance_to_the_next_conduction_band_of_its_spin_eV": 2.12, "distance_to_the_conduction_bottom_of_the_other_spin_eV": 2.07, "hole_mass_mₑ": 3.3, "hole_density_of_states_mass_mₑ": 6.7, "effective_density_of_valence_states_at_300_K_per_cm3": 4.4e+20, "valence_top_at": "near k = (0.29, 0.29, 0)", "distance_to_the_next_valence_band_of_its_spin_eV": 0.0, "distance_to_the_valence_top_of_the_other_spin_eV": 0.73}, "ground_state": {"method": "r²SCAN", "program": "dft", "energy_above_hull_meV_per_atom": 41, "magnetic_order": "ferromagnetic"}, "notes_on_the_results": {"notes": ["The gap of these bands, 0.24 eV, is well under HSE06's, 1.40, so their edges may be other states than the real ones, or have other shapes.", "The remaining notes are on the crystal's structure and ground state.", "A distortion to a lower symmetry strains the crystal by up to 1.2% and shifts atoms by up to 0.08 Å, which is averaged out in the structure that is given."], "on_the_method": {"known_error": "We have no test on magnets or on bands as narrow as its electrons' and holes', whose masses depend strongly on the functional, and whose real carriers often hop as small polarons."}}, "run_times": {"this_property": ["r²SCAN single point with band energies, 5 runs (15 atoms, 5×5×5 k-mesh, spin-polarised): from 19 s (bands at 27 k-points) to 85 s (bands at 320 k-points) on 16 vCPUs, summing to 4.3 min.", "BoltzTraP2, band interpolation and Boltzmann transport (15 atoms, 4 bands, 404 irreducible k-points): 3 s on 4 vCPUs (AMD EPYC).", "Together these used 69 vCPU-minutes."]}}